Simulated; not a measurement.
{"what": "The least recoil energy that knocks MoCl off a surface, as in sputtering and in the ion step of plasma atomic layer etching", "surface": "a monolayer of MoS₂, then modified (S replaced by Cl: 4 in the cell, or 2.9 per nm²)", "kick": "It's given to the group MoCl, led by its Mo, with ligands that it shared with its neighbours, along the outward normal. All its atoms get the same velocity, whereas a real collision usually hits one. Of a recoil of the Mo alone, only 73% would be the motion of the group as a whole, so its threshold could be quite different.", "series": "Other records change the material, its ending, the modifier, its coverage, the kicked atoms or the angle.", "method": "Born–Oppenheimer molecular dynamics in plane-wave PAW DFT, with r²SCAN in VASP, a cutoff of 400 eV and no dipole correction. It has Γ alone, Gaussian smearing of 0.08 eV, whose free energy it follows, and the PAW files Cl, Mo and S.", "search": "The kicked atoms are given one common velocity, and the rest start still, at 0 K. Velocity Verlet moves them on VASP's forces, with no thermostat and a time step that keeps each move under about 0.1 Å. As bonds stretch, the electrons are solved again from spin-polarised starts, and a lower state is taken. A trial near the threshold then goes back to about where that state became the lower. The energy that it still gains is added to the outward motion of the kicked atoms and their ligands. A trial ends once the leading atom has turned back, or has come clear, with whatever it carries, by 2.5 Å more than the covalent radii's sum and at least 4 Å, or by 0.8 Å less once it's over the whole slab and pulled by under 0.2 eV/Å. One that does neither in 1.6 ps or 700 steps, or that nears the slab's next image, counts as not leaving. One that is clear counts as leaving if it has energy to spare. That is its kinetic energy along the normal, less the binding that remains and the numerical drift of the total energy, of which a hot molecule, or one with atoms that weren't kicked, is charged only its rise's share. The binding comes from the slab and the fragment calculated apart, each neutral and as it stands. Kicks are tried until one that takes it off and one that doesn't lie within 6%. That assumes that a stronger kick never does less, which can fail where the atom runs into others or can take them with it. Where that seemed likely, a weaker kick was tried too.", "limits": "This is one site and one direction, and counts only the first flight. What leaves is taken to be neutral, and the electrons stay in their lowest state that was found. Their total spin is free to change, which a real flight may be too quick for, and would then cost more. There are no vibrations, which would spread the threshold, and no spin–orbit coupling, which would lower it for a heavy open-shell atom. It isn't the ion energy at which sputtering begins, since an ion passes on only part of its energy, and that has to be turned outwards.", "check_against_measurements": "Three thresholds in r²SCAN were checked against electron-beam damage. A threshold's largest part is the energy to free an atom, which was checked by 24 elements' cohesive energies, without zero-point or spin–orbit terms. In r²SCAN those are a mean of 0.36 eV (6%) off, and the differences between elements 0.51 eV (25%), of which 94% have the right sign. The three thresholds meet the marks that were set beforehand, and those differences miss theirs, of 20%. Neither check has a surface of this sort, so it's unchecked.", "slab": "Mo₁₆Cl₄S₂₈, over 140 Å². The sheet has the bulk crystal's lattice, and hangs free. The modified layer is the lowest, in r²SCAN+rVV10 in our DFT code, of those that learned potentials proposed after 13,168 trial structures. A plasma leaves a layer that is less ordered, and often thicker. Its lattice is r²SCAN+rVV10's, from our DFT code. Its free atoms were relaxed in r²SCAN in VASP, to a largest force of 0.04 eV/Å.", "threshold_in_r²SCAN": {"eV": 14.4, "between_eV": [13.99, 14.76], "found": "as the middle of those two kicks, to within 2.7%", "the_Mo_leaves_just_above_it_as": "MoClS"}, "the_kicked_atoms": {"about": "In r²SCAN, before the kick. Bonds are judged by distance, up to 1.25 times the covalent radii's sum, but none is counted between a compound's cations, and only one for an H on a non-metal. Bader's charges scatter by about 0.1 e between like atoms.", "kicked_mass_Da": 131.4, "depth_of_the_Mo_under_the_highest_atom_Å": 1.9, "bonds_to_the_rest_Å": {"Mo–S": [2.36, 2.36, 2.4, 2.42], "Mo–Cl": [2.63], "Cl–Mo": [2.48, 2.6]}, "bonds_within_the_group_Å": {"Mo–Cl": [2.6]}, "in_the_way": "Going straight, a kicked Mo would pass 1.82 Å from Cl 47. They're 2.63 Å apart at rest, and their covalent radii sum to 2.56. So it probably has to squeeze past, and the threshold may not be a measure of its bonds alone.", "Bader_charges_e": {"the_kicked_Mo": 1.08, "the_whole_group": 0.57, "mean_of_the_atoms_that_hold_it": {"Cl": -0.52, "Mo": 1.1, "S": -0.57}}, "the_slab's_gap_on_these_k_points_eV": 0.36, "the_slab's_moment_μB": 2.0}, "frozen_removal_energy": {"about": "The energy to take the kicked atoms far away with every atom frozen, theirs and the slab's, as single points on the r²SCAN structure. The slab and the free atoms are each neutral, and each the lowest that a few starting spins led to. The other methods start from r²SCAN's electronic states, and only rVV10 has long-range dispersion. Nothing relaxes, so it's more than a desorption energy.", "eV": {"r²SCAN": 8.95, "r²SCAN+rVV10": 9.47, "PBEsol": 10.62, "RPBE": 7.87, "HSE06": 8.74}, "the_methods": "agree that it costs energy", "spread_eV": 2.75, "spread_%_of_r²SCAN's": 30.7, "moments_in_r²SCAN_μB": {"free MoCl": 5, "the slab that is left": 1.0}}, "trials_in_r²SCAN": [{"kick_eV": 12.83, "outcome": "the Mo turned back", "after_fs": 382, "steps_calculated": 110, "highest_rise_of_the_group's_centre_Å": 4.84, "gained_by_changes_of_spin_state_eV": 0.05, "drift_of_the_total_energy_%_of_the_kick": -1.5}, {"kick_eV": 13.99, "outcome": "the Mo turned back", "after_fs": 360, "steps_calculated": 127, "highest_rise_of_the_group's_centre_Å": 5.23, "gained_by_changes_of_spin_state_eV": 0.04, "drift_of_the_total_energy_%_of_the_kick": -1.3}, {"kick_eV": 14.76, "outcome": "MoClS leaves", "after_fs": 356, "steps_calculated": 114, "highest_rise_of_the_group's_centre_Å": 6.04, "kinetic_energy_along_the_normal_eV": 0.74, "binding_that_remains_eV": 0.14, "spare_eV": 0.69, "gained_by_changes_of_spin_state_eV": 0.02, "drift_of_the_total_energy_%_of_the_kick": -1.1}, {"kick_eV": 16.04, "outcome": "MoCl leaves", "after_fs": 215, "steps_calculated": 78, "highest_rise_of_the_group's_centre_Å": 5.7, "kinetic_energy_along_the_normal_eV": 2.44, "binding_that_remains_eV": 0.09, "spare_eV": 2.44, "gained_by_changes_of_spin_state_eV": 0.03, "drift_of_the_total_energy_%_of_the_kick": -0.8}], "the_slowest_flight_that_left": {"about": "In r²SCAN, after the kick of 14.76 eV. The rise, the kinetic energy and the pull are along the normal, for the centre of mass of the kicked atoms with any ligands that hung on them, less any that have broken away. Their moment is that within the PAW spheres, which hold only part of it.", "columns": ["fs", "rise_Å", "kinetic_energy_eV", "the_cell's_potential_energy_eV", "pull_back_eV_per_Å", "moment_μB"], "rows": [[12.87, 0.58, 11.8, 2.65, 8.79, 0.35], [25.24, 1.04, 7.77, 4.69, 7.31, 1.42], [40.58, 1.51, 5.53, 5.21, 2.7, 2.43], [60.83, 2.06, 4.7, 6.54, 0.84, 3.1], [78.66, 2.52, 4.25, 6.92, 1.34, 3.09], [100.09, 3.03, 3.41, 7.31, 1.84, 3.1], [125.67, 3.56, 2.53, 8.69, 1.51, 3.48], [151.87, 4.03, 1.87, 8.91, 1.34, 3.74], [183.35, 4.51, 1.26, 9.17, 1.48, 3.65], [230.36, 5.01, 0.41, 10.15, 1.48, 3.41], [287.92, 5.5, 0.6, 10.56, 1.52, 2.88], [351.61, 6.01, 0.42, 10.52, 1.23, 2.78]], "hardest_pull_eV_per_Å": 9.28, "at_a_rise_of_Å": 0.66, "as_MoClS_comes_clear": {"angle_from_the_normal_deg": 11, "kinetic_energy_of_its_sideways_motion_eV": 0.03, "kinetic_energy_of_its_rotation_and_vibration_eV": 0.58, "kinetic_energy_of_the_slab_eV": 2.62, "largest_move_of_an_atom_of_the_slab_Å": 0.79}}, "tests_of_the_method": {"The frozen removal energy in r²SCAN on a shifted 2×2 mesh": {"eV": 8.75, "difference_eV": -0.2, "difference_%": -2.2}}, "structure": {"about": "In Å, with atoms counted from 0.", "cell": [[12.693, 0.0, 0.0], [-6.346, 10.992, 0.0], [0.0, 0.0, 17.4]], "symbols": ["S", "S", "S", "S", "S", "S", "S", "S", "S", "S", "S", "S", "S", "S", "S", "S", "Mo", "Mo", "Mo", "Mo", "Mo", "Mo", "Mo", "Mo", "Mo", "Mo", "Mo", "Mo", "Mo", "Mo", "Mo", "Mo", "S", "S", "S", "S", "S", "S", "S", "S", "S", "Cl", "S", "Cl", "S", "Cl", "S", "Cl"], "positions": [[1.588, 0.946, 2.027], [0.0, 3.713, 2.05], [-1.587, 6.364, 1.995], [-3.173, 9.149, 1.986], [4.759, 0.946, 2.027], [3.174, 3.685, 1.972], [1.588, 6.364, 1.995], [0.0, 9.14, 1.997], [7.934, 0.946, 2.028], [6.346, 3.713, 2.051], [4.759, 6.364, 1.995], [3.173, 9.149, 1.986], [11.105, 0.946, 2.028], [9.519, 3.685, 1.973], [7.934, 6.363, 1.995], [6.346, 9.14, 1.996], [0.0, 1.863, 3.587], [-1.636, 4.536, 3.545], [-3.173, 7.309, 3.54], [-4.758, 10.06, 3.549], [3.174, 1.893, 3.59], [1.637, 4.537, 3.545], [0.0, 7.299, 3.544], [-1.589, 10.06, 3.549], [6.346, 1.862, 3.588], [4.71, 4.536, 3.546], [3.173, 7.31, 3.541], [1.589, 10.06, 3.549], [9.52, 1.893, 3.591], [7.983, 4.537, 3.546], [6.346, 7.299, 3.544], [4.758, 10.06, 3.549], [4.759, 0.888, 5.108], [1.595, 6.392, 5.09], [3.174, 9.139, 5.099], [0.0, 9.132, 5.096], [-1.586, 0.889, 5.108], [7.934, 0.889, 5.108], [-1.594, 6.392, 5.09], [1.587, 0.889, 5.107], [3.173, -1.854, 5.099], [6.346, 3.614, 5.344], [6.347, 9.132, 5.096], [3.174, 3.565, 5.439], [7.941, 6.392, 5.09], [0.001, 3.614, 5.343], [4.752, 6.392, 5.09], [9.52, 3.565, 5.441]], "held_atoms": [], "kicked_atoms": [17, 45], "direction_of_the_kick": [0, 0, 1], "moves_of_over_0.2_Å_by_the_end_of_the_trial_at_14.76_eV": {"S 0": [0.0, 0.03, 0.55], "S 1": [-0.1, -0.64, 6.45], "S 2": [-0.17, 0.46, 0.19], "S 3": [-0.16, 0.25, 0.42], "S 4": [-0.1, -0.05, 0.47], "S 5": [-0.15, -0.21, 0.75], "S 6": [-0.15, -0.28, 0.62], "S 7": [-0.04, 0.02, 0.49], "S 8": [0.05, -0.06, 0.4], "S 9": [-0.09, -0.05, 0.45], "S 10": [-0.13, -0.15, 0.49], "S 11": [-0.07, -0.23, 0.53], "S 12": [-0.03, 0.07, 0.62], "S 13": [-0.02, -0.04, 0.51], "S 14": [-0.18, -0.03, 0.33], "S 15": [-0.11, 0.19, 0.5], "Mo 16": [0.16, 0.04, 0.53], "Mo 17": [1.98, 0.17, 6.38], "Mo 18": [-0.08, 0.08, 0.25], "Mo 19": [-0.07, 0.04, 0.58], "Mo 20": [0.05, -0.13, 0.7], "Mo 21": [-0.13, -0.28, 0.73], "Mo 22": [-0.17, -0.06, 0.45], "Mo 23": [-0.07, 0.02, 0.48], "Mo 24": [-0.01, -0.07, 0.4], "Mo 25": [-0.01, -0.09, 0.62], "Mo 26": [-0.11, -0.18, 0.55], "Mo 27": [-0.04, -0.03, 0.44], "Mo 28": [-0.06, -0.12, 0.52], "Mo 29": [-0.05, 0.04, 0.35], "Mo 30": [-0.11, 0.07, 0.36], "Mo 31": [-0.12, -0.1, 0.59], "S 32": [0.14, -0.02, 0.58], "S 33": [-0.22, -0.14, 0.57], "S 34": [-0.18, -0.17, 0.5], "S 35": [-0.04, -0.07, 0.39], "S 36": [0.02, -0.08, 0.57], "S 37": [-0.11, -0.11, 0.48], "S 38": [-0.18, -0.06, 0.2], "S 39": [-0.03, 0.06, 0.64], "S 40": [-0.02, -0.17, 0.44], "Cl 41": [0.05, 0.03, 0.38], "S 42": [-0.09, -0.07, 0.5], "Cl 43": [-0.11, 0.11, 0.6], "S 44": [-0.07, 0.08, 0.3], "Cl 45": [-1.08, 2.59, 5.14], "S 46": [0.02, -0.02, 0.47], "Cl 47": [-0.01, 0.25, 0.19]}}, "run_times": ["r²SCAN relaxation in VASP (48 atoms): 634 s on 16 vCPUs (AMD EPYC).", "single point in VASP (r²SCAN), 6 runs (45 to 48 atoms): 236 to 664 s each on 16 vCPUs (AMD EPYC, Intel Xeon).", "single points of a free atom or molecule in VASP, in several spin states (r²SCAN), 3 runs (2 to 3 atoms): 274 to 420 s each on 16 vCPUs (AMD EPYC, Intel Xeon).", "a leg of a r²SCAN trajectory in VASP, 12 runs (48 atoms): 2,086 to 5,254 s each on 16 vCPUs (AMD EPYC, Intel Xeon).", "single points in VASP (r²SCAN, r²SCAN+rVV10, PBEsol, RPBE), 2 runs (46 to 48 atoms): 254 to 471 s each on 16 vCPUs (AMD EPYC).", "single points of a free atom or molecule in VASP, in several spin states (r²SCAN, r²SCAN+rVV10, PBEsol, RPBE) (2 atoms): 297 s on 16 vCPUs (Intel Xeon).", "r²SCAN single point in VASP, with Bader's charges by critic2 (48 atoms): 206 s on 16 vCPUs (AMD EPYC).", "single points in VASP (r²SCAN, HSE06), 2 runs (46 to 48 atoms): 591 to 1,138 s each on 16 vCPUs (AMD EPYC).", "single points of a free atom or molecule in VASP, in several spin states (r²SCAN, HSE06) (2 atoms): 386 s on 16 vCPUs (AMD EPYC)."]}